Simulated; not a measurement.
{"formula": "ZrSnS3", "space_group": "Pnma", "property": "the electronic and static permittivities, Born charges and optical vibrations at Γ", "method": {"name": "the dielectric response, starting from the crystal as relaxed in r²SCANh", "program": "our DFT code", "run_in": "r²SCANh", "by_quantity": ["birefringence: r²SCANh, of the electrons alone, at long wavelengths; in size", "refractive index: r²SCANh, of the electrons alone, at long wavelengths"], "in_general": "Perturbation theory gives the electronic permittivity and, except in most magnets, the Born charges. Where it can't take the ground state's functional, another stands in. Harmonic vibrations give the ions' part. Against measurements, r²SCAN's electronic permittivity was typically 5% off (HSE06's 2%), at worst 31% high or 66% low, and the top frequency 3%. Across 120 crystals, r²SCAN's static permittivity was typically 4% off below 20, and 21% above. Our DFT code gives the electrons' response and force constants. A repeat uses VASP. Our own scripts take slopes where runs give only forces or Berry phases, impose symmetry and sum rules, find the modes, and apply Gonze and Lee's formulas.", "caveats": ["Our DFT code calculated the response to a field and the vibrations at Γ by perturbation theory in r²SCANh, for the relaxed crystal. The force constants come from a coarser k-mesh than usual, and are corrected by the change that r²SCAN shows between the two. The field's k-mesh was a little too coarse. So the response is corrected by two thirds of the change that r²SCAN shows from that mesh to a converged one, since HSE06's electronic permittivity changed by about that share in our tests.", "Those differ slightly, which adds to the error of any difference between the runs, and can by itself fail a check."]}, "values": {"electronic_permittivity": 7.26, "static_permittivity": 20.0, "refractive_index": 2.694, "birefringence": 0.325, "lowest_optical_vibration_at_Γ_in_cm⁻¹": 29, "highest_vibration_at_Γ_without_the_longitudinal_shift_in_cm⁻¹": 338, "highest_vibration_at_Γ_with_the_longitudinal_shift_in_cm⁻¹": 341}, "structure": {"cell": {"a": 9.447, "b": 3.738, "c": 14.173}, "sites": [["Zr", "4c", 0.1577, 0.25, 0.0499], ["Sn", "4c", 0.0548, 0.25, 0.6683], ["S", "4c", 0.014, 0.25, 0.8948], ["S", "4c", 0.1758, 0.25, 0.4965], ["S", "4c", 0.2673, 0.25, 0.2137]], "relaxed_in": "r²SCANh", "starting_structure": "a measured one from the Crystallography Open Database"}, "notes_on_the_results": {"notes": ["Our DFT code calculated the response to a field and the vibrations at Γ by perturbation theory in r²SCANh, for the relaxed crystal. The force constants come from a coarser k-mesh than usual, and are corrected by the change that r²SCAN shows between the two. The field's k-mesh was a little too coarse. So the response is corrected by two thirds of the change that r²SCAN shows from that mesh to a converged one, since HSE06's electronic permittivity changed by about that share in our tests. Uncorrected, its mean is 7.13.", "Electronic permittivity ε∞, with the ions held: 7.02 along a, 8.26 along b and 6.50 along c, with a mean of 7.26. Well below the gap and above the vibrations, the mean gives a refractive index of 2.694, and the birefringence is 0.325.", "Born charges in e, as means over directions: Zr +4.81 (principal values +2.29, +5.38 and +6.77), Sn +2.62 (principal values +1.98, +2.89 and +2.99), S1 −2.77 (principal values −3.29, −2.99 and −2.03), S2 −2.51 (principal values −3.70, −2.30 and −1.54), S3 −2.15 (principal values −2.66, −2.49 and −1.28).", "Static permittivity, with the ions free and the cell held: 13.9 along a, 30.3 along b and 15.9 along c, with a mean of 20.0. Of the 12.8 that the ions add to the mean, 6.51 comes from the vibration at 168 cm⁻¹ (kinetic energy 69% S and 27% Zr), 1.64 from that at 50 cm⁻¹ (47% Sn, 28% Zr and 25% S) and 1.30 from that at 252 cm⁻¹ (72% S and 18% Zr). The lowest vibration that adds 0.1 or more is at 30 cm⁻¹ (40% Sn, 31% Zr and 29% S), and adds 0.26. The polar vibrations' mean frequency, weighted by what each adds and taken over inverse squares, is 88 cm⁻¹.", "Optical vibrations at Γ, without the longitudinal shift, run from 29 to 338 cm⁻¹, and number 57. The lowest one's kinetic energy is 40% Sn, 31% Zr and 29% S, and the highest one's 65% S and 32% Zr. With the field that a long polar wave brings, the highest frequency in any direction is 341 cm⁻¹."]}, "run_times": {"this_calculation": ["Our DFT code, r²SCANh DFPT Γ-point phonons with their ground state (20 atoms, 10 k-points): 14 min on 32 vCPUs (AMD EPYC).", "Our DFT code, r²SCAN DFPT Γ-point phonons with their ground state, 2 runs (20 atoms): 22 s (10 k-points) and 86 s (60 k-points) on 16 vCPUs.", "Our DFT code, r²SCANh single point (20 atoms, 20 k-points): 22 s on 16 vCPUs (AMD EPYC).", "Our DFT code, r²SCANh DFPT permittivity and Born charges with their ground state (20 atoms, 20 k-points): 16 min on 32 vCPUs (AMD EPYC).", "Our DFT code, r²SCAN DFPT permittivity and Born charges with their ground state (20 atoms, 20 k-points): 98 s on 16 vCPUs (AMD EPYC).", "Our DFT code, r²SCAN DFPT permittivity and Born charges with their ground state (20 atoms, 60 k-points, further k-points of its own for the field's response): 1.9 min on 16 vCPUs (AMD EPYC).", "Together these used 17 vCPU-hours."]}}